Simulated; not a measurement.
{"formula": "Pd8Pt2Zn", "space_group": "C2/m", "property": "relaxed structure and formation energy", "method": {"name": "r²SCAN", "program": "dft", "known_error": "On alloys and other crystals with few anions or none in our tests, it missed measured formation enthalpies by 0.05 eV per atom and volumes by 1.5% on average. Its competing phases and elements may have used any of our builds. Put on one zero, their energies agreed within 0.13 meV per atom in nine of ten, but about one magnetic run in fifty ended in another state."}, "notes": ["A learned potential took the relaxation's first steps, and DFT finished it. No distortion of lower symmetry was looked for, except any that an order of spins or orbitals brings, so the crystal may be unstable against one.", "The values with spin–orbit coupling rest on a further run, with no atom moved and the spins started along c. All the others leave it out.", "The hull is built from a list of measured and predicted phases of these elements, in the same method. Most of those were relaxed by a learned potential and then loosely by DFT, which in a few left the potential's cell as it was.", "In our tests the cohesive energies of 22 transition metals missed by 0.4 eV per atom on average, and a compound carries its elements' errors in proportion.", "The states at the Fermi level are averaged over about 0.1 eV.", "A label such as Pd1 counts that element's sites, in the structure's order.", "The formation energy is relative to fcc Pd (ferromagnetic in r²SCAN, unlike the real metal; the moments lower that metal by about 10 meV per Pd atom), fcc Pt and hcp Zn.", "Our list of phases has no other structure of this formula, so none was compared."], "caution": "Some of these results are doubtful; see the notes after them.", "structure": {"cell": {"a": 14.071, "b": 3.904, "c": 6.142, "beta": 105.07}, "sites": [["Pd", "4i", 0.0896, 0, 0.4469], ["Pd", "4i", 0.1805, 0, 0.9084], ["Pd", "4i", 0.3654, 0, 0.8237], ["Pd", "4i", 0.4561, 0, 0.2693], ["Pt", "4i", 0.2751, 0, 0.3673], ["Zn", "2a", 0, 0, 0]], "relaxed_in": "r²SCAN", "before_relaxation": {"source": "a guess, made by putting other elements into another crystal's structure, and relaxing or resizing it with learned potentials", "space_group": "C2/m", "cell": {"a": 14.023, "b": 3.92, "c": 6.135, "beta": 105.13}, "sites": [["Pd", "4i", 0.0897, 0, 0.4472], ["Pd", "4i", 0.1799, 0, 0.9103], ["Pd", "4i", 0.3652, 0, 0.821], ["Pd", "4i", 0.4555, 0, 0.2682], ["Pt", "4i", 0.275, 0, 0.3655], ["Zn", "2a", 0, 0, 0]]}}, "values": {"formation_energy_eV_per_atom": -0.147, "energy_above_hull_meV_per_atom": 7, "cohesive_energy_eV_per_atom": 4.3, "band_gap_eV": 0.0, "states_at_fermi_level_per_eV_per_atom": 1.33, "unenhanced_sommerfeld_coefficient_mJ_per_K2_per_mol_of_atoms": 3.14, "density_g_per_cm3": 13.32, "volume_Å3_per_atom": 14.81, "magnetic_order": "ferromagnetic", "kind_of_order_is_decided_in_this_method": false, "net_moment_μB_per_formula_unit": 1.17, "formation_energy_with_spin_orbit_eV_per_atom": -0.151, "band_gap_with_spin_orbit_eV": 0.0, "dimensions_of_bonding": 3, "is_polar": false, "nearest_neighbours_Å": {"Pd–Pd": 2.7, "Pd–Zn": 2.71, "Pt–Pt": 2.75}, "neighbours": {"Pd1": "1 Zn at 2.71 Å, 8 Pd at 2.73 to 2.80 Å and 3 Pt (2 at 2.76 and 1 at 2.78 Å) [cuboctahedron]", "Pd2": "8 Pd at 2.74 to 2.79 Å, 1 Zn at 2.74 Å and 3 Pt (2 at 2.76 and 1 at 2.79 Å) [cuboctahedron]", "Pd3": "7 Pd at 2.70 to 2.78 Å, 2 Zn at 2.74 Å and 3 Pt (1 at 2.76 and 2 at 2.81 Å) [cuboctahedron]", "Pd4": "9 Pd at 2.70 to 2.80 Å, 2 Zn at 2.73 Å and 1 Pt at 2.77 Å [cuboctahedron]", "Pt": "2 Pt at 2.75 Å and 10 Pd at 2.76 to 2.81 Å [cuboctahedron]", "Zn": "12 Pd (2 at 2.71, 4 at 2.73 and 6 at 2.74 Å) [cuboctahedron]"}, "shortest_distances_of_other_pairs_Å": {"Zn–Zn": 3.9, "Pt–Zn": 3.94}, "lowest_mixture_of_other_formulas": [{"formula": "Pd6PtZn", "space_group": "Fm-3m", "share_of_atoms": 0.727, "formation_energy_eV_per_atom": -0.2, "structure_is_by_analogy": true}, {"formula": "Pd5Pt3", "space_group": "R-3m", "share_of_atoms": 0.182, "formation_energy_eV_per_atom": -0.035, "structure_is_from": "Alexandria"}, {"formula": "Pd3Pt", "space_group": "Cmmm", "share_of_atoms": 0.091, "formation_energy_eV_per_atom": -0.026, "structure_is_by_analogy": true}], "energy_above_that_mixture_meV_per_atom": 7}, "notes_on_the_results": {"notes": ["The relaxed crystal is itself among the listed phases, one built by analogy with a form of MgPd₈Pt₂.", "The magnetic order is undecided, since the lowest states are too close to rank with confidence. DFT often gives a metal weak moments that the real one lacks, so this one's may not be real.", "Its states at the Fermi level have no value with spin–orbit coupling, since the ground state and the further runs with it and without it don't all have the same net moment, which may or may not be the coupling's doing.", "The moments vanish in a run with spin–orbit coupling, so the magnetic order that is given may exist only without it."]}, "run_times": {"relaxation_and_ground_state": ["The learned potential PET-MAD, first guess at the structure, which DFT may not use (11 atoms): 9 s on 4 vCPUs (AMD EPYC).", "r²SCAN single point, 2 runs (11 atoms): 18 s (200 k-points, light settings) and 21 s (72 k-points, spin-polarised) on 4 vCPUs (AMD EPYC).", "r²SCAN single point, 12 runs (11 atoms): from 10 s (200 k-points, spin-polarised, light settings) to 24 s (600 k-points, spin-polarised) on 16 vCPUs (AMD EPYC), summing to 2.9 min.", "r²SCAN relaxation, 2 runs (11 atoms): 24 s (600 k-points, 4 steps) and 32 s (240 k-points, spin-polarised, 5 steps) on 16 vCPUs (AMD EPYC).", "r²SCAN single point with band energies (11 atoms, 600 k-points, bands at 372 k-points, spin-polarised): 51 s on 16 vCPUs (AMD EPYC).", "r²SCAN single point with density of states (11 atoms, 135 k-points, 1,080-point k-mesh for the density of states, spin-polarised): 19 s on 16 vCPUs (AMD EPYC).", "r²SCAN+SOC single point with density of states, 2 runs (11 atoms, 135 k-points, 1,080-point k-mesh for the density of states): 97 s to 1.7 min each on 16 vCPUs (AMD EPYC).", "r²SCAN+SOC single point with density of states (11 atoms, 135 k-points, 1,080-point k-mesh for the density of states): 7.6 min on 32 vCPUs (AMD EPYC).", "Together these used 6.3 vCPU-hours."]}}